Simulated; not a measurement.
{"formula": "RuSi", "space_group": "C2/m", "property": "Mössbauer parameters", "of": {"nucleus": "99Ru"}, "method": {"name": "r²SCAN", "program": "dft", "known_error": "In our tests its isomer shifts missed 11 measured ones by 0.06 mm/s on average, of a range of 1.9."}, "notes": ["The parameters are for atoms at rest. Velocities are for the γ ray of 89.4 keV. The coupling is eQVzz, for the excited level's tabulated quadrupole moment Q of +231 mb (Stone, IAEA, INDC(NDS)-0833, 2021).", "The isomer shift is against Ru metal, from the density at the nucleus by a straight line that is fitted to the measured shifts of 11 sites. Four of those are complex ions, which we calculated in salts of our own choice. We haven't compared this nucleus's calculated couplings with measured ones."], "values": {"sites": {"Ru": {"isomer_shift_mm_per_s": -0.37, "quadrupole_coupling_mm_per_s": -0.67, "Vzz_1e21_V_per_m2": -8.61, "asymmetry": 0.16, "Vzz_axis": "at 20° to its shortest bond (to Si)"}}}, "structure": {"cell": {"a": 8.761, "b": 2.862, "c": 4.217, "beta": 106.31}, "sites": [["Ru", "4i", 0.1184, 0, 0.2984], ["Si", "4i", 0.3755, 0, 0.1868]], "relaxed_in": "r²SCAN", "starting_structure": "a calculated one from the Alexandria database"}, "ground_state": {"method": "r²SCAN", "program": "dft", "energy_above_hull_meV_per_atom": 98, "magnetic_order": "none"}, "notes_on_the_results": {"notes": ["By Löwdin's projections, Ru's d orbitals hold 7.51 electrons, and dxy + dx²−y² − (dxz + dyz)/2 − dz² is −0.23, with z along the axis of Vzz. These counts move charge from anions to cations, so they compare only between sites with like neighbours, and to about 0.03 electron. A positive imbalance makes Vzz more positive, but uneven p orbitals, which aren't counted, often outweigh it.", "The remaining notes are on the crystal's structure and ground state.", "The crystal lies 98 meV per atom above another structure of this formula, one from the Materials Project in space group P2_13."]}, "run_times": {"this_property": ["r²SCAN single point with electric field gradients, 2 runs (4 atoms): 13 s (8,208 k-points) and 28 s (21,296 k-points) on 16 vCPUs (AMD EPYC).", "r²SCAN single point (4 atoms, 4,608 k-points): 11 s on 16 vCPUs (AMD EPYC).", "Together these used 14 vCPU-minutes."]}}